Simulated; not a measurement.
{"formula": "Eu2PBr", "space_group": "R-3m", "property": "optical response and colour of a metal", "method": {"name": "r²SCAN+rVV10", "program": "dft", "known_error": "In our tests on 21 metals, its reflectance near 633 nm missed the measured one by 4 percentage points in the median, but by 19 to 28 in copper, TiN and AuAl₂, and in an earlier test by 38 in VN."}, "notes": ["The spectrum is that of independent particles, without local fields or spin–orbit coupling. The free electrons' damping isn't calculated, but taken as 0.1 eV. The transitions between bands are smeared by 0.1 eV, and their lifetimes, which would smooth peaks and dips, are left out.", "A reflectance is a flat surface's at normal incidence, and the colour is that of its mirror reflection in daylight. They and ε are means over polarisations. The film is free-standing and has that mean ε, and the sunlight is AM1.5G. The sphere is far smaller than the wavelength, and a value for a range is a mean over photon energy.", "These are the figures of the magnetic order that is given, and can change much with that order. The plasma energy and colour can be far off if the moments are false. r²SCAN+rVV10 misplaces the f levels of Eu, so the transitions from or to them are unreliable.", "The lowest plasmon is taken as the first energy at which ε₁ rises through zero with an ε₂ under 2, or under 5 if that zero is sharp. The strongest peak of energy loss can lie far higher. Over 8 eV ε₁ often grazes zero, so the plasmon can be many eV wide, and another zero could have counted. Its energy hasn't been tested against measurement.", "The remaining notes are on the crystal's structure and ground state.", "r²SCAN can make the volume of a compound of divalent Eu 5% too small."], "caution": "The crystal's structure or ground state is in some doubt; see the notes after the results.", "structure": {"cell": {"a": 4.286, "c": 21.364}, "sites": [["Eu", "6c", 0, 0, 0.2614], ["P", "3a", 0, 0, 0], ["Br", "3b", 0, 0, 0.5]], "relaxed_in": "r²SCAN+rVV10", "starting_structure": "a measured one from the Crystallography Open Database"}, "values": {"unscreened_plasma_energy_of_free_electrons_eV": 0.84, "least_unscreened_plasma_energy_over_polarisations_eV": 0.69, "polarisation_of_plasmon_and_onset": "across c", "lowest_plasmon_eV": 12.58, "interband_onset_eV": null, "reflectance_percent": {"450 nm": 23, "550 nm": 21, "633 nm": 20, "650 nm": 20}, "permittivity_at_633_nm": {"ε1": 5.8, "ε2": 2.8}, "interband_ε2": {"0.5 eV": 14, "0.75 eV": 12, "1 eV": 6.9, "1.25 eV": 3.7, "1.5 eV": 2.6, "2 eV": 2.9, "3 eV": 4.7, "5 eV": 4.7}, "colour_CIELAB": {"L*": 53, "a*": 1, "b*": -4, "C*": 4}, "sunlight_absorbed_by_an_opaque_piece_percent": 76, "daylight_through_a_10_nm_film_percent": 69, "width_of_hyperbolic_range_eV": 0.0, "absorption_of_a_small_sphere_in_water_um2_per_um3": {"400 to 700 nm": 9.3, "700 to 1350 nm": 8.5}, "mean_interband_ε2_from_800_to_2500_nm": 7.8}, "ground_state": {"method": "r²SCAN+rVV10", "program": "dft", "energy_above_hull_meV_per_atom": 0, "magnetic_order": "ferromagnetic"}, "notes_on_the_results": {"notes": ["The free electrons' plasma energy is 0.84 eV (0.9 across c and 0.7 along c). The plasmon is given for light polarised across c, where the crystal conducts best. That polarisation's ε₁ first rises through zero at 0.11 eV, but with an ε₂ of 63 that is too damped to count as a plasmon. The lowest zero that is sharp, or has little loss, is the plasmon at 12.58 eV.", "Up to 8 eV, the mean ε₂ of the transitions between bands has local peaks of 4.7 at 3.1 eV, 5.5 at 4.3 eV and 6.4 at 6.4 eV. For light polarised across c, the ε₂ of the transitions between bands is already over 1 at 0.3 eV, the lowest energy that is looked at, so no onset is given. A clear window, in which it stays under 1 just above the plasmon, is looked for only where the plasmon lies under 5 eV.", "Between 0.5 and 5 eV, a small sphere of it in water absorbs with its most prominent peak at 1.11 eV, where its cross-section for each volume is 12 μm² per μm³ and ε is 0.78 + 5.3i for the polarisation that absorbs most. By 5 eV that cross-section has risen further, to 34. The sphere's plasmon needs ε₁ near −3.5 and a small ε₂.", "From 7.65 eV to 8 eV, the highest that is looked at, ε₁ is negative for one polarisation and positive for another. But to count as hyperbolic it has to be larger in size than ε₂ in both, and no such range is 0.05 eV wide. Within that stretch it comes nearest at 7.88 eV, where ε is −0.63 + 4.3i across c and 1.4 + 4.0i along c.", "The remaining notes are on the crystal's structure and ground state.", "Its volume ends 7% smaller than in the measured structure from which it began, which is beyond the usual error.", "r²SCAN puts europium's filled 4f states too high, which often closes a gap, and then makes its magnetic order unreliable. In that functional the crystal's electrons nearly fill whole bands, so the real one may well be a semiconductor.", "r²SCAN+rVV10 can choose the wrong magnetic order in a metal."]}, "run_times": {"this_property": ["r²SCAN+rVV10 single point with independent-particle optics (4 atoms, 2,048 k-points, 56 empty bands, spin-polarised): 14 min on 16 vCPUs (AMD EPYC)."]}}